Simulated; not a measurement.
{"material": "amorphous SiO₂/largely crystalline HfO₂ with an oxide layer of 75% Na and 25% Li", "family": "dipole layers between amorphous silica and largely crystalline hafnia", "design": {"dopant": "Li", "codopant": "Na", "share": 75}, "added_cations_1e14_per_cm2": {"Li": 1.81, "Na": 5.44}, "method": "Learned potentials made this structure. NEP89 quenched the two films, and PET-MAD relaxed them, and then, with every mass set to 25 u, melted the middle of the stack at 5000 K, held it at 3200 K for 4.5 ps, cooled it to 1400 K in 9 ps and then to 100 K, and relaxed it. r²SCAN at 500 eV (PAW, Γ point, dipole correction) then relaxed it for up to 12 steps, towards 0.12 eV/Å. Atoms tagged 0 stayed where the potentials put them, and those tagged 2 moved as one body. The undoped stacks' and crystalline oxides' values were calculated beforehand in the DFT code, with the same PAW files. A threshold shift is the vacuum step of a blank, which is the same stack with a layer of HfO₂, less this stack's.", "check_against_measurements": "This method missed its check: for six elements, differences between mean shifts were 0.32 V off, where 0.25 was allowed and predicting no change gives 0.44. That supports a large change's direction, and not its size. The other quantities are unchecked. No measured shift was compared for Li. No measured shift was compared for Na.", "limits": "There is no silicon channel, gate metal or fixed charge, and the layer was put at the interface by hand. The potentials have no explicit long-range electrostatics. PET-MAD's energies favour large dipoles more than r²SCAN's do, so it probably exaggerates differences between layers. The slab's free faces can set its gap. The melt's height is fixed by an assumed volume for each oxide, which the added thickness mostly repeats.", "note": "This is one small glass. Its step scatters from glass to glass by 0.6 to 1.2 V, depending on the layer, so only the mean of many is a prediction. A state's shares are as the DFT code divides it among the atoms, and another division would give other shares.", "zero_of_the_shifts": "The blank only adds HfO₂ to HfO₂, which should shift nothing, yet its vacuum step lies 0.26 ± 0.05 V from that of the stack with no layer, for an unknown cause. So the zero of these shifts is unsure by about that much, and those from the blank were mostly more negative than the measured ones.", "threshold_shift_of_all_cells_V": {"mean": -1.454, "standard_error": 0.088, "cells": 125, "mean_from_the_stack_with_no_layer": -1.189}, "r2SCAN": {"vacuum_step_hafnia_less_silica_eV": -0.331, "slab_gap_eV": 4.375, "highest_filled_state_shares": {"O": 0.93, "Si": 0.0, "Hf": 0.05, "Na": 0.01, "Li": 0.01}, "lowest_empty_state_shares": {"O": 0.65, "Si": 0.24, "Hf": 0.04, "Na": 0.06, "Li": 0.01}, "threshold_shift_V": -1.346, "largest_force_left_eV_per_angstrom": 0.376, "dopants": {"Li": {"effective_coordination_number": 2.85, "oxygen_bond_angstrom": 1.937, "share_of_its_oxygens_on_Si": 0.2, "share_of_its_oxygens_on_Hf": 1.0}, "Na": {"effective_coordination_number": 3.99, "oxygen_bond_angstrom": 2.369, "share_of_its_oxygens_on_Si": 0.32, "share_of_its_oxygens_on_Hf": 0.73}}, "Si_O_Si_bridges": 45, "oxygens_on_one_Si": 6, "O_O_bonds": 0}, "structure_from_the_learned_potentials": {"cell_angstrom": [10.5, 10.5, 28.0], "elements": "O O O O Si O O Si Si Si O O Si O O O O Si Si O O O O O Si Si O Si O O O O O Si Si Si O Si Si Si Si O O O O O O Si O O O O O O O O O O Si Si Si O O Si O O Si O O O Si O O O Hf O O Hf O O O Hf O O Hf O Hf Hf O O O O Hf Hf Hf O O O Hf Hf O O O O O O O Hf Hf Hf Hf O O Hf Hf O O O O Hf O O Hf Hf O Hf O Hf O O O Hf O O O O O O Hf O O O O O O Na Li O Na Na O Na Na Li O Na", "tags": "010010111110011101101110100110101000000001110010011010100001000001101110212112121222212221121112211222222211111112221111121121121212121222221211111111111111", "positions_angstrom": [[6.782, 2.084, 7.508], [9.501, 8.29, 10.691], [2.41, 1.189, 8.305], [6.141, 0.869, 5.268], [1.25, 6.281, 12.01], [6.708, 7.78, 6.537], [5.236, 6.4, 11.852], [10.289, 0.886, 11.516], [10.469, 5.176, 9.771], [5.483, 7.288, 10.507], [2.034, 3.183, 12.707], [4.824, 8.987, 5.389], [7.979, 6.825, 6.955], [2.064, 2.046, 15.401], [4.842, 6.403, 9.338], [1.013, 6.249, 10.402], [10.348, 5.186, 8.19], [2.387, 0.409, 9.759], [8.542, 7.273, 9.871], [9.706, 1.882, 7.911], [1.231, 0.905, 10.784], [8.782, 7.848, 13.29], [8.995, 5.731, 10.269], [5.014, 4.557, 7.705], [5.141, 10.398, 10.884], [10.426, 5.354, 6.575], [1.465, 5.712, 6.123], [0.626, 3.528, 12.047], [2.14, 9.361, 9.338], [2.702, 5.34, 8.401], [0.385, 3.741, 10.428], [10.083, 3.88, 6.018], [10.152, 2.254, 12.415], [9.359, 0.531, 8.745], [7.016, 2.098, 5.895], [4.957, 0.007, 5.997], [5.346, 5.989, 5.447], [6.513, 0.741, 8.365], [1.21, 9.049, 8.029], [5.143, 7.518, 6.056], [9.977, 2.309, 6.364], [7.075, 7.433, 10.446], [10.084, 10.097, 12.488], [0.268, 5.058, 12.619], [9.336, 6.486, 6.079], [7.905, 10.429, 8.384], [3.688, 0.568, 10.676], [2.366, 6.455, 7.274], [0.948, 1.643, 6.029], [4.963, 8.822, 10.525], [6.079, 0.814, 9.917], [7.331, 5.355, 7.144], [0.804, 7.718, 12.586], [8.602, 1.874, 5.555], [4.062, 4.272, 10.507], [1.222, 7.476, 7.819], [6.362, 3.542, 5.495], [3.753, 7.246, 6.92], [2.174, 0.802, 6.709], [4.179, 5.148, 11.952], [5.979, 4.816, 6.425], [10.334, 9.829, 8.304], [5.356, 10.391, 7.594], [4.13, 4.898, 9.022], [1.809, 9.721, 6.681], [2.784, 5.944, 12.275], [5.547, 0.908, 13.756], [3.577, 0.885, 5.889], [9.232, 0.886, 10.312], [4.611, 4.213, 13.137], [9.846, 8.459, 12.298], [8.545, 7.534, 8.275], [7.575, 5.557, 20.905], [5.682, 4.419, 15.762], [2.323, 6.676, 21.202], [2.276, 4.898, 15.232], [8.617, 4.359, 14.793], [9.325, 1.424, 21.203], [9.437, 9.303, 18.657], [7.573, 8.083, 20.713], [4.268, 1.88, 16.877], [4.073, 4.092, 22.302], [4.065, 2.835, 20.719], [5.824, 8.048, 22.665], [2.323, 1.427, 21.203], [7.257, 6.683, 17.034], [5.826, 6.674, 21.197], [4.073, 9.341, 22.3], [2.326, 5.242, 22.732], [5.954, 4.236, 18.594], [2.326, 9.82, 15.365], [0.57, 8.082, 20.716], [7.672, 7.928, 18.552], [2.503, 0.562, 16.816], [4.378, 2.95, 18.64], [5.827, 5.24, 22.725], [0.572, 2.833, 20.721], [6.717, 2.037, 13.728], [5.865, 0.578, 17.141], [5.825, 1.425, 21.202], [9.324, 2.797, 22.673], [2.321, 8.049, 22.671], [5.824, 10.489, 22.728], [2.325, 10.491, 22.729], [4.073, 0.31, 20.909], [7.573, 2.832, 20.717], [7.616, 1.753, 16.583], [5.498, 5.661, 17.318], [7.164, 3.241, 15.235], [0.62, 2.591, 18.614], [3.764, 8.236, 18.562], [4.352, 9.779, 17.428], [0.694, 7.198, 16.766], [0.574, 9.338, 22.3], [7.574, 9.337, 22.298], [9.325, 10.487, 22.73], [3.892, 7.012, 16.934], [5.698, 7.208, 19.018], [2.232, 6.846, 19.044], [9.097, 0.296, 17.34], [9.31, 6.783, 19.084], [7.575, 0.308, 20.911], [2.043, 5.645, 17.018], [3.191, 3.325, 14.341], [9.323, 8.046, 22.668], [0.5, 8.06, 18.578], [2.466, 1.847, 18.984], [7.576, 4.091, 22.298], [5.736, 1.433, 19.024], [9.323, 5.24, 22.727], [7.21, 9.693, 17.664], [0.575, 4.089, 22.304], [3.55, 4.592, 17.842], [5.823, 2.8, 22.67], [2.024, 9.39, 18.305], [0.575, 0.306, 20.91], [0.576, 5.555, 20.911], [2.323, 2.799, 22.675], [9.326, 6.674, 21.198], [4.065, 8.085, 20.715], [9.34, 1.807, 19.042], [4.073, 5.559, 20.91], [9.544, 9.738, 15.83], [0.625, 4.266, 17.602], [4.074, 1.508, 13.803], [9.028, 6.74, 15.509], [0.706, 8.885, 15.52], [5.833, 10.465, 15.061], [4.235, 8.654, 15.26], [8.102, 4.019, 18.944], [5.696, 10.475, 12.4], [8.297, 5.601, 12.771], [8.025, 9.826, 14.215], [2.354, 0.644, 14.058], [0.521, 1.11, 17.25], [0.191, 3.519, 15.312]]}, "structure_after_r2SCAN": {"cell_angstrom": [10.5, 10.5, 28.0], "elements": "O O O O Si O O Si Si Si O O Si O O O O Si Si O O O O O Si Si O Si O O O O O Si Si Si O Si Si Si Si O O O O O O Si O O O O O O O O O O Si Si Si O O Si O O Si O O O Si O O O Hf O O Hf O O O Hf O O Hf O Hf Hf O O O O Hf Hf Hf O O O Hf Hf O O O O O O O Hf Hf Hf Hf O O Hf Hf O O O O Hf O O Hf Hf O Hf O Hf O O O Hf O O O O O O Hf O O O O O O Na Li O Na Na O Na Na Li O Na", "tags": "010010111110011101101110100110101000000001110010011010100001000001101110212112121222212221121112211222222211111112221111121121121212121222221211111111111111", "positions_angstrom": [[6.782, 2.084, 7.508], [9.495, 8.321, 10.653], [2.41, 1.189, 8.305], [6.141, 0.869, 5.268], [1.249, 6.275, 12.018], [6.708, 7.78, 6.537], [5.257, 6.341, 11.831], [10.292, 0.922, 11.501], [10.478, 5.181, 9.773], [5.48, 7.258, 10.505], [2.128, 3.342, 12.611], [4.824, 8.987, 5.389], [7.979, 6.825, 6.955], [1.529, 2.4, 15.111], [4.848, 6.398, 9.315], [1.026, 6.247, 10.398], [10.348, 5.186, 8.19], [2.362, 0.409, 9.744], [8.548, 7.28, 9.866], [9.706, 1.882, 7.911], [1.221, 0.941, 10.747], [8.739, 7.925, 13.222], [9.0, 5.742, 10.254], [5.014, 4.557, 7.705], [5.095, 10.369, 10.832], [10.426, 5.354, 6.575], [1.465, 5.712, 6.123], [0.696, 3.563, 12.005], [2.129, 9.357, 9.338], [2.702, 5.34, 8.401], [0.388, 3.738, 10.389], [10.083, 3.88, 6.018], [10.221, 2.283, 12.404], [9.359, 0.531, 8.745], [7.016, 2.098, 5.895], [4.957, 0.007, 5.997], [5.346, 5.989, 5.447], [6.513, 0.741, 8.365], [1.21, 9.049, 8.029], [5.143, 7.518, 6.056], [9.977, 2.309, 6.364], [7.076, 7.402, 10.446], [10.134, 10.114, 12.439], [0.225, 5.069, 12.573], [9.336, 6.486, 6.079], [7.905, 10.429, 8.384], [3.674, 0.57, 10.615], [2.366, 6.455, 7.274], [0.948, 1.643, 6.029], [4.967, 8.792, 10.466], [6.08, 0.791, 9.919], [7.331, 5.355, 7.144], [0.79, 7.729, 12.545], [8.602, 1.874, 5.555], [4.082, 4.259, 10.498], [1.222, 7.476, 7.819], [6.362, 3.542, 5.495], [3.753, 7.246, 6.92], [2.174, 0.802, 6.709], [4.16, 5.104, 11.965], [5.979, 4.816, 6.425], [10.334, 9.829, 8.304], [5.356, 10.391, 7.594], [4.13, 4.898, 9.022], [1.809, 9.721, 6.681], [2.81, 5.99, 12.25], [5.22, 1.002, 13.634], [3.577, 0.885, 5.889], [9.218, 0.913, 10.307], [4.651, 4.216, 13.184], [9.85, 8.493, 12.259], [8.545, 7.534, 8.275], [6.88, 5.971, 20.589], [4.88, 4.628, 15.648], [1.628, 7.09, 20.886], [1.906, 5.199, 14.965], [7.956, 4.65, 14.495], [8.63, 1.838, 20.887], [8.799, 9.686, 18.209], [6.878, 8.497, 20.397], [3.634, 2.381, 16.492], [3.378, 4.506, 21.986], [3.37, 3.25, 20.402], [5.129, 8.463, 22.348], [1.628, 1.841, 20.887], [6.558, 7.092, 16.712], [5.13, 7.089, 20.88], [3.378, 9.756, 21.983], [1.631, 5.656, 22.415], [5.183, 4.738, 18.444], [1.664, 10.2, 15.087], [-0.124, 8.496, 20.399], [7.002, 8.343, 18.241], [1.818, 0.91, 16.548], [3.673, 3.396, 18.36], [5.132, 5.655, 22.409], [-0.123, 3.247, 20.404], [6.429, 2.066, 13.492], [5.215, 0.995, 16.879], [5.13, 1.839, 20.885], [8.63, 3.211, 22.357], [1.626, 8.463, 22.355], [5.129, 10.903, 22.412], [1.63, 10.905, 22.413], [3.378, 0.724, 20.593], [6.878, 3.247, 20.401], [6.855, 2.276, 16.307], [4.811, 6.09, 17.082], [6.412, 3.611, 14.747], [-0.07, 3.02, 18.287], [3.07, 8.651, 18.261], [3.641, 10.264, 17.195], [0.033, 7.567, 16.42], [-0.121, 9.752, 21.984], [6.88, 9.751, 21.982], [8.63, 10.902, 22.414], [3.228, 7.432, 16.633], [5.006, 7.637, 18.697], [1.56, 7.251, 18.725], [8.414, 0.728, 16.98], [8.63, 7.208, 18.76], [6.88, 0.722, 20.595], [1.403, 6.021, 16.656], [3.02, 3.544, 14.585], [8.628, 8.46, 22.352], [-0.183, 8.405, 18.25], [1.778, 2.276, 18.648], [6.881, 4.505, 21.982], [5.055, 1.904, 18.716], [8.628, 5.654, 22.411], [6.533, 10.167, 17.498], [-0.12, 4.504, 21.988], [2.823, 5.021, 17.604], [5.128, 3.214, 22.353], [1.316, 9.782, 17.994], [-0.12, 0.72, 20.594], [-0.119, 5.969, 20.595], [1.628, 3.214, 22.359], [8.631, 7.088, 20.882], [3.37, 8.499, 20.399], [8.671, 2.176, 18.712], [3.378, 5.973, 20.594], [8.854, 10.255, 15.44], [-0.029, 4.64, 17.18], [3.778, 1.664, 13.743], [8.501, 6.772, 15.426], [-0.031, 9.316, 15.156], [5.416, 10.583, 14.961], [3.576, 9.028, 14.97], [7.129, 3.769, 18.306], [5.473, 10.429, 12.395], [8.083, 5.771, 12.533], [7.426, 9.685, 13.913], [1.934, 1.08, 13.766], [-0.158, 1.562, 16.906], [-0.405, 3.641, 14.941]]}, "run_times": ["melt and quench of 2 cells with the learned potential PET-MAD, 64 runs (156 atoms): 2,071 to 7,393 s each on 4 vCPUs (AMD EPYC, Intel Xeon).", "r²SCAN relaxation, 126 runs (156 atoms): 105 to 1,042 s each on 16 vCPUs (AMD EPYC, Intel Xeon).", "HSE06 single point, 4 runs (156 atoms): 309 to 415 s each on 16 vCPUs (AMD EPYC)."]}